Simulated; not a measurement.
{"material": "amorphous Sb₂₃As₁₉Se₅₈", "family": "selector and phase-change alloys", "design": {"base": "Se", "second": "As", "second_percent": 19, "third": "Sb", "third_percent": 23, "fourth": null, "fourth_percent": 0}, "nominal_atomic_percent": {"As": 19.0, "Sb": 23.0, "Se": 58.0}, "method": "One cell of this glass, which learned potentials quenched from the melt and DFT then relaxed. One cell's values scatter about the glass's. The melts were cooled under a load, which was chosen to bring six trial glasses near their measured densities. So fast a quench leaves more disorder than a real glass has, and the composition may really crystallise or unmix. VASP then calculated the cells in r²SCAN+rVV10 at one k-point, without spin. A cell counts as relaxed if no force is over 0.15 eV/Å. A learned potential proposes how the ions follow a strain or a field, and directions in which it slides are pinned. That can leave one cell's modulus a fifth too high. The moduli are Voigt's averages, an upper bound. Neighbours are counted within 0.4 Å of the sum of their covalent radii but not across four-membered rings, and their means are over the atoms. The mean bond length averages each kind of bond's median. The formation energy is from the elements' crystals and molecules, whose runs had their own cutoff and k-meshes, with no correction. The electrons' responses are plain r²SCAN's. The spectrum is of independent electrons on a finer mesh, with the empty bands raised by HSE06's shift. Tauc's line is fitted where α is 100,000 to 400,000 per cm. The index is at 1550 nm, from that spectrum alone. The index leaves out the defects' absorption, below the Tauc gap or under 0.25 eV in r²SCAN. A nearly gapless cell's index can be a fifth from the others'.", "check_against_measurements": {"summary": "Against measurements on chalcogenide films and glasses, this method's mean error, and its root-mean-square error in a change, were: density 3% low and 4% (32 cases, and 1 with no value); Young's modulus 14% low and 20% (32 cases); index 7% high and 11% (18 cases); dielectric constant κ 4% high and 24% (8 cases, and 2 with no value); Tauc gap 22% low and 29% (27 cases). Over amorphous materials of all sorts, they were 1% high and 2% for 50 bond lengths, and 1% high and 13% for 53 coordination numbers. Between like materials the Tauc gap did no better than predicting no change. There were too few cases to judge dielectric constant κ. No formation energy or thermal conductivity was compared.", "properties": {"density": {"bar": "met", "least_change_taken_as_resolved": "10%"}, "Young's modulus": {"bar": "missed, with an error in a change of 20%, against a bar of 13% and 44% for predicting no change", "least_change_taken_as_resolved": "22%"}, "refractive index": {"bar": "missed, with an error in a change of 11%, against a bar of 3.5% and 22% for predicting no change", "least_change_taken_as_resolved": "13%"}, "mean bond length": {"bar": "missed, with an error in a change of 2.7% among films, against a bar of 2% and 22% for predicting no change", "least_change_taken_as_resolved": "4%"}, "mean coordination number": {"bar": "missed, with an error in a change of 13% (15% among films), against a bar of 10% and 69% for predicting no change", "least_change_taken_as_resolved": "17%"}}, "failed": {"Tauc gap, between like materials": "an error in a change of 29%, against a bar of 9% and 24% for predicting no change"}}, "atoms_in_the_cell": {"As": 19, "Sb": 23, "Se": 58}, "density_g_per_cm3": 4.807, "youngs_modulus_gpa": 17.9, "mean_coordination": 2.52, "mean_bond_length_angstrom": 2.559, "formation_energy_ev_per_atom": -0.109, "static_dielectric_constant": 18.897, "refractive_index": 3.084, "tauc_gap_ev": 1.39, "bulk_modulus_gpa": 13.959, "shear_modulus_gpa": 6.958, "electronic_dielectric_constant": 9.133, "hse06_gap_between_levels_at_gamma_ev": 0.901, "failures": [], "structure_from_the_learned_potential": {"cubic_cell_side_angstrom": 14.455, "positions_angstrom": {"As": [[8.649, 3.121, 14.015], [7.469, 0.301, 12.767], [12.166, 2.897, 9.671], [4.957, 5.077, 0.185], [7.915, 13.474, 1.523], [11.539, 11.299, 11.806], [10.355, 4.629, 6.179], [13.825, 4.964, 6.973], [8.415, 3.16, 10.486], [5.173, 10.434, 9.246], [1.35, 0.786, 5.712], [8.086, 6.685, 11.777], [1.552, 0.925, 2.245], [7.236, 13.241, 5.226], [12.993, 11.604, 5.535], [0.237, 13.991, 3.823], [2.912, 6.355, 3.132], [8.075, 0.452, 3.591], [4.661, 7.106, 1.593]], "Sb": [[8.486, 10.238, 7.312], [4.15, 2.495, 11.467], [5.599, 4.674, 8.455], [2.106, 5.865, 8.827], [11.506, 8.111, 5.224], [1.18, 0.205, 11.646], [12.237, 0.657, 1.304], [11.573, 7.522, 12.909], [1.468, 4.775, 14.25], [6.06, 11.485, 12.944], [9.906, 10.984, 3.251], [1.306, 11.866, 1.418], [5.309, 7.684, 9.753], [3.846, 13.884, 8.829], [11.973, 13.853, 9.071], [1.183, 8.513, 5.902], [14.041, 9.182, 10.883], [2.63, 8.986, 13.522], [4.894, 1.591, 5.681], [9.888, 5.527, 2.43], [11.996, 4.076, 13.744], [6.548, 6.956, 5.516], [7.703, 9.014, 0.793]], "Se": [[3.925, 2.652, 8.842], [10.172, 5.786, 11.16], [8.439, 9.031, 5.055], [9.324, 12.584, 6.207], [7.904, 3.542, 8.175], [6.91, 0.49, 6.9], [6.591, 6.432, 2.836], [10.997, 9.199, 10.758], [5.245, 9.035, 12.941], [2.202, 8.677, 11.003], [6.518, 1.94, 14.272], [12.118, 5.979, 1.021], [10.847, 6.683, 7.327], [3.548, 5.835, 12.819], [1.301, 14.33, 9.054], [3.345, 3.5, 1.121], [1.744, 4.87, 6.435], [3.036, 11.427, 9.258], [2.422, 11.611, 13.533], [13.715, 9.213, 13.431], [0.879, 11.122, 5.682], [9.64, 2.96, 1.746], [10.089, 12.671, 10.347], [10.572, 1.568, 8.42], [13.87, 2.625, 0.31], [7.443, 7.417, 8.39], [3.008, 8.605, 4.014], [4.984, 4.689, 5.956], [12.017, 9.923, 7.027], [7.052, 11.479, 2.466], [6.66, 11.865, 10.369], [14.118, 6.756, 8.587], [8.25, 4.942, 5.028], [3.935, 14.347, 11.704], [10.165, 8.921, 1.649], [3.164, 13.611, 2.103], [13.894, 7.237, 4.544], [9.713, 1.106, 13.108], [5.872, 10.787, 7.021], [14.133, 2.939, 8.31], [3.296, 13.787, 5.942], [5.868, 1.353, 3.262], [8.443, 10.545, 13.251], [12.717, 0.869, 3.859], [8.17, 6.513, 14.185], [11.687, 4.707, 4.167], [6.741, 4.637, 11.515], [3.605, 7.761, 7.794], [1.556, 2.78, 11.727], [2.242, 2.352, 4.087], [1.147, 6.725, 1.539], [10.24, 12.831, 1.359], [13.944, 13.38, 0.259], [12.609, 10.685, 3.376], [13.689, 11.812, 10.726], [13.426, 5.652, 12.198], [12.82, 0.947, 11.054], [7.016, 1.161, 10.562]]}}, "structure_relaxed_by_dft": {"cubic_cell_side_angstrom": 14.489, "positions_angstrom": {"As": [[8.95, 2.999, 13.975], [7.559, 0.264, 12.64], [11.999, 2.908, 9.572], [4.978, 5.348, 0.43], [7.539, 13.362, 1.454], [11.658, 11.376, 12.149], [10.695, 4.161, 5.961], [13.823, 5.165, 6.936], [8.571, 3.149, 10.41], [5.002, 10.621, 9.218], [1.098, 0.519, 5.635], [8.195, 6.777, 11.677], [1.651, 0.79, 2.153], [6.892, 13.341, 5.04], [12.351, 11.575, 6.16], [0.29, 13.768, 3.595], [2.912, 6.769, 3.425], [7.639, 0.506, 3.373], [4.836, 7.371, 1.953]], "Sb": [[8.213, 10.342, 7.399], [4.288, 2.675, 11.617], [5.823, 4.843, 8.534], [2.019, 5.894, 8.966], [11.407, 7.996, 5.228], [1.294, 0.488, 11.743], [12.402, 0.427, 1.034], [11.713, 7.323, 12.811], [1.514, 5.067, 0.021], [6.083, 11.497, 12.916], [9.429, 11.0, 3.463], [1.44, 11.706, 1.419], [5.236, 7.94, 9.79], [3.761, 14.027, 8.816], [12.203, 13.841, 9.341], [1.065, 8.897, 6.186], [14.12, 9.36, 10.786], [2.654, 8.964, 13.415], [4.678, 1.644, 5.694], [10.256, 5.258, 2.334], [12.205, 3.833, 13.609], [7.272, 6.113, 5.337], [7.761, 8.915, 0.62]], "Se": [[4.012, 3.011, 8.997], [10.277, 5.909, 10.954], [8.359, 9.141, 5.088], [9.163, 12.723, 5.582], [8.043, 3.56, 8.096], [6.784, 0.54, 6.768], [6.737, 6.086, 2.776], [11.152, 9.325, 10.942], [5.344, 9.032, 12.853], [2.285, 8.692, 10.854], [6.785, 1.862, 14.285], [12.407, 5.756, 0.854], [10.658, 6.265, 7.135], [3.58, 5.923, 12.993], [1.306, 0.291, 9.123], [3.369, 3.804, 1.377], [1.706, 4.925, 6.537], [2.866, 11.633, 9.365], [2.606, 11.585, 13.576], [14.006, 8.988, 13.32], [0.244, 11.469, 6.274], [9.985, 2.722, 1.632], [10.272, 12.8, 10.722], [10.581, 1.297, 8.43], [14.047, 2.39, 0.268], [7.5, 7.93, 8.501], [2.895, 9.054, 4.237], [5.198, 4.689, 5.954], [11.613, 9.558, 7.32], [6.87, 11.319, 2.55], [6.602, 11.957, 10.314], [14.097, 6.93, 8.608], [8.634, 3.977, 4.672], [3.997, 0.064, 11.728], [10.065, 8.988, 1.82], [3.269, 13.483, 2.147], [13.955, 7.557, 4.686], [9.848, 1.006, 12.894], [5.641, 10.973, 6.973], [14.003, 3.098, 8.261], [3.192, 13.783, 5.995], [5.419, 1.431, 3.207], [8.497, 10.591, 13.235], [12.717, 0.491, 3.619], [8.647, 6.611, 14.064], [12.099, 4.639, 4.048], [6.953, 4.658, 11.519], [3.672, 7.547, 7.739], [1.702, 3.037, 11.876], [1.962, 2.22, 4.134], [1.335, 7.152, 1.64], [9.885, 12.895, 1.656], [14.025, 13.07, 0.186], [12.063, 10.8, 3.912], [13.832, 12.014, 11.136], [13.503, 5.387, 11.963], [12.939, 1.206, 11.094], [7.021, 1.269, 10.504]]}}, "run_times": ["melt and quench on a learned NEP in LAMMPS, and an anneal on PET-MAD-S 1.6, 6 runs (100 atoms): 884 to 912 s each on 4 vCPUs (AMD EPYC).", "r²SCAN+rVV10 relaxation in VASP, 6 runs (100 atoms): 1,022 to 2,267 s each on 16 vCPUs (AMD EPYC).", "r²SCAN response to a field in VASP, 4 runs (100 atoms): 1,176 to 3,680 s each on 16 vCPUs (AMD EPYC, Intel Xeon).", "r²SCAN+rVV10 force constants in VASP, 4 runs (100 atoms): 623 to 1,329 s each on 16 vCPUs (AMD EPYC).", "r²SCAN+rVV10 elastic constants in VASP, 6 runs (100 atoms): 694 to 1,442 s each on 16 vCPUs (AMD EPYC, Intel Xeon).", "HSE06 levels in VASP, 4 runs (100 atoms): 158 to 486 s each on 16 vCPUs (AMD EPYC, Intel Xeon).", "r²SCAN optical spectrum in VASP, 4 runs (100 atoms): 466 to 1,043 s each on 16 vCPUs (AMD EPYC, Intel Xeon)."]}